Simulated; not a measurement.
{"material": "amorphous Hf₆₇La₂₃Ba₁₀ oxide", "family": "amorphous high-κ oxides", "design": {"base": "Hf", "second": "Ba", "second_percent": 10, "third": "La", "third_percent": 23, "fourth": null, "fourth_percent": 0, "nitrogen": 0}, "nominal_atomic_percent": {"Ba": 3.59, "Hf": 24.06, "La": 8.26, "O": 64.09}, "method": "One cell of this glass, which learned potentials quenched from the melt and DFT then relaxed. One cell's values scatter about the glass's. Springs kept the hot anions from pairing. So fast a quench leaves more disorder than a real glass has, and the composition may really crystallise or unmix. VASP then calculated the cells in r²SCAN+rVV10 at one k-point, without spin. A cell counts as relaxed if no force is over 0.15 eV/Å. A learned potential proposes how the ions follow a strain or a field, and directions in which it slides are pinned. That can leave one cell's modulus a fifth too high. The moduli are Voigt's averages, an upper bound. Neighbours are counted within 1.32 times the cation's usual distance to its three nearest anions, and their means are over the cations. The mean bond length averages each kind of bond's median. The formation energy is from the elements' crystals and molecules, whose runs had their own cutoff and k-meshes, with no correction. The electrons' responses are plain r²SCAN's. The spectrum is of independent electrons on a finer mesh, with the empty bands raised by HSE06's shift. Tauc's line is fitted where α is 30,000 to 200,000 per cm, and no gap is given where it ends well below the cells' lowest transitions. The index is at 633 nm, from ε∞ in a finite field, with that spectrum's dispersion.", "check_against_measurements": {"summary": "Against measurements on dense films and bulk glasses of oxides and oxynitrides, this method's mean error, and its root-mean-square error in a change, were: density 1% low and 5% (45 cases); Young's modulus 18% low and 21% (29 cases); index 1% high and 3% (34 cases); dielectric constant κ 3% low and 37% (76 cases); Tauc gap 13% low and 23% (31 cases, and 1 with no value). Over amorphous materials of all sorts, they were 1% high and 2% for 50 bond lengths, and 1% high and 13% for 53 coordination numbers. No formation energy or thermal conductivity was compared.", "properties": {"density": {"bar": "met", "least_change_taken_as_resolved": "12%"}, "Young's modulus": {"bar": "missed, with an error in a change of 21% (23% among films), against a bar of 11% and 64% for predicting no change", "least_change_taken_as_resolved": "26%"}, "refractive index": {"bar": "missed, with an error in a change of 4.1% among films, against a bar of 3.5% and 19% for predicting no change", "least_change_taken_as_resolved": "7%"}, "dielectric constant κ": {"bar": "missed, with an error in a change of 37% (45% among films), against a bar of 15% and 90% for predicting no change", "least_change_taken_as_resolved": "57%"}, "Tauc gap": {"bar": "missed, with an error in a change of 23%, against a bar of 9% and 39% for predicting no change", "least_change_taken_as_resolved": "26%"}, "mean bond length": {"bar": "missed, with an error in a change of 2.7% among films, against a bar of 2% and 22% for predicting no change", "least_change_taken_as_resolved": "4%"}, "mean coordination number": {"bar": "missed, with an error in a change of 13% (15% among films), against a bar of 10% and 69% for predicting no change", "least_change_taken_as_resolved": "17%"}}}, "atoms_in_the_cell": {"Ba": 4, "Hf": 24, "La": 8, "O": 64}, "density_g_per_cm3": 7.953, "youngs_modulus_gpa": 106.218, "mean_coordination": 6.333, "mean_bond_length_angstrom": 2.28, "formation_energy_ev_per_atom": -3.715, "static_dielectric_constant": 18.441, "refractive_index": 2.018, "tauc_gap_ev": 5.639, "bulk_modulus_gpa": 99.751, "shear_modulus_gpa": 40.157, "electronic_dielectric_constant": 3.962, "hse06_gap_between_levels_at_gamma_ev": 5.301, "failures": [], "structure_from_the_learned_potential": {"cubic_cell_side_angstrom": 11.36, "positions_angstrom": {"Ba": [[2.642, 3.12, 6.678], [5.838, 5.192, 8.117], [8.903, 9.259, 0.967], [2.233, 6.437, 4.793]], "Hf": [[6.554, 0.404, 10.44], [9.75, 11.288, 8.693], [1.575, 0.316, 8.577], [3.635, 1.906, 10.501], [7.112, 8.611, 9.101], [5.599, 3.584, 4.832], [6.251, 3.455, 0.39], [5.585, 8.796, 5.563], [3.778, 3.667, 2.422], [2.655, 9.336, 6.707], [10.506, 5.897, 2.635], [10.75, 8.291, 8.05], [4.283, 9.703, 9.915], [1.48, 4.655, 0.264], [0.65, 11.35, 0.711], [8.924, 3.477, 4.975], [1.654, 5.995, 8.543], [0.653, 9.276, 3.288], [8.684, 9.87, 4.952], [0.329, 2.885, 2.931], [10.337, 4.207, 7.838], [1.329, 7.961, 0.214], [4.391, 6.534, 11.197], [4.119, 8.726, 2.24]], "La": [[6.537, 0.797, 7.001], [6.59, 0.633, 2.948], [6.88, 6.354, 2.916], [8.466, 6.659, 6.125], [9.511, 5.812, 10.677], [3.111, 0.286, 4.2], [9.524, 2.359, 11.352], [11.121, 0.805, 5.668]], "O": [[5.525, 5.029, 10.735], [0.391, 4.944, 9.865], [3.77, 4.411, 4.332], [7.273, 2.328, 4.75], [0.824, 4.783, 7.182], [10.888, 4.133, 1.188], [8.004, 0.888, 9.112], [3.348, 5.344, 1.291], [0.143, 9.387, 1.123], [2.625, 3.558, 10.434], [8.919, 6.704, 1.578], [1.932, 0.142, 6.567], [5.864, 4.192, 2.363], [4.524, 2.425, 0.995], [2.224, 8.104, 2.397], [2.733, 9.879, 8.733], [4.635, 2.029, 3.733], [3.348, 5.311, 7.975], [10.388, 2.911, 6.256], [10.104, 6.312, 8.021], [1.66, 10.959, 2.456], [11.045, 7.54, 3.571], [0.096, 10.208, 8.059], [8.084, 4.111, 0.484], [5.799, 10.516, 8.667], [10.578, 10.361, 4.219], [3.978, 7.911, 6.472], [9.742, 8.571, 6.276], [7.537, 8.172, 4.558], [6.715, 8.072, 7.16], [1.934, 0.564, 10.678], [6.929, 9.809, 10.852], [1.305, 7.715, 7.392], [2.436, 6.472, 10.517], [0.452, 4.737, 3.685], [1.421, 1.956, 4.337], [9.945, 2.268, 3.775], [4.72, 10.52, 2.754], [7.275, 1.424, 0.687], [1.892, 9.31, 4.848], [11.234, 1.386, 8.331], [5.117, 7.86, 9.697], [0.467, 6.421, 1.038], [6.77, 10.607, 5.324], [8.198, 10.485, 3.051], [6.529, 5.314, 5.087], [5.659, 2.296, 10.003], [9.029, 5.238, 3.978], [5.407, 7.473, 1.282], [9.41, 3.718, 9.504], [11.093, 1.463, 1.502], [7.749, 6.89, 9.669], [1.969, 3.143, 1.707], [0.092, 7.907, 10.0], [5.314, 2.913, 6.634], [10.372, 11.354, 10.692], [9.045, 9.342, 8.906], [4.606, 0.003, 10.966], [4.876, 7.86, 3.881], [3.225, 1.457, 8.578], [4.301, 10.379, 5.926], [3.304, 8.789, 0.152], [9.008, 11.333, 6.622], [8.546, 4.434, 6.813]]}}, "structure_relaxed_by_dft": {"cubic_cell_side_angstrom": 11.331, "positions_angstrom": {"Ba": [[2.62, 3.089, 6.556], [5.956, 4.644, 8.297], [8.939, 9.232, 0.867], [2.265, 6.446, 4.803]], "Hf": [[6.512, 0.418, 10.404], [9.693, 11.227, 8.645], [1.537, 0.369, 8.555], [3.598, 1.96, 10.471], [7.024, 8.588, 9.072], [5.58, 3.48, 4.76], [6.249, 3.424, 0.489], [5.542, 8.821, 5.464], [3.705, 3.675, 2.402], [2.654, 9.363, 6.715], [10.486, 5.928, 2.633], [10.763, 8.255, 8.056], [4.23, 9.721, 9.941], [1.452, 4.662, 0.245], [0.645, 0.019, 0.714], [8.805, 3.572, 5.001], [1.785, 5.933, 8.503], [0.664, 9.289, 3.287], [8.707, 9.762, 4.949], [0.278, 2.92, 2.892], [10.38, 4.196, 7.85], [1.318, 7.958, 0.23], [4.391, 6.518, 11.161], [4.097, 8.636, 2.261]], "La": [[6.455, 0.687, 6.932], [6.635, 0.528, 2.974], [6.919, 6.328, 2.936], [8.275, 6.657, 6.381], [9.476, 5.815, 10.617], [3.091, 0.298, 4.195], [9.48, 2.346, 11.31], [11.041, 0.887, 5.643]], "O": [[5.552, 5.019, 10.806], [0.399, 4.909, 9.793], [3.755, 4.359, 4.335], [7.258, 2.245, 4.723], [0.897, 4.768, 7.151], [10.841, 4.122, 1.15], [7.976, 0.888, 9.084], [3.301, 5.358, 1.295], [0.157, 9.398, 1.145], [2.695, 3.68, 10.358], [8.897, 6.701, 1.535], [1.898, 0.188, 6.542], [5.833, 4.154, 2.417], [4.468, 2.457, 0.981], [2.185, 8.055, 2.39], [2.698, 9.917, 8.74], [4.619, 1.973, 3.655], [3.478, 5.28, 7.912], [10.378, 3.017, 6.184], [10.139, 6.279, 8.01], [1.695, 10.945, 2.435], [10.99, 7.589, 3.53], [0.094, 10.19, 8.025], [8.069, 4.127, 0.501], [5.739, 10.517, 8.704], [10.582, 10.354, 4.263], [3.975, 7.958, 6.444], [9.72, 8.47, 6.281], [7.483, 8.075, 4.583], [6.657, 8.322, 7.111], [1.898, 0.658, 10.648], [6.899, 9.802, 10.84], [1.369, 7.698, 7.436], [2.425, 6.504, 10.472], [0.548, 4.79, 3.583], [1.398, 1.976, 4.269], [9.866, 2.402, 3.755], [4.756, 10.373, 2.883], [7.245, 1.43, 0.701], [1.931, 9.307, 4.837], [11.15, 1.424, 8.274], [5.099, 7.884, 9.721], [0.446, 6.402, 0.999], [6.785, 10.571, 5.189], [8.252, 10.337, 3.008], [6.695, 5.09, 5.062], [5.646, 2.34, 9.976], [9.071, 5.304, 4.003], [5.407, 7.43, 1.285], [9.372, 3.733, 9.497], [11.007, 1.436, 1.535], [7.698, 6.78, 9.308], [1.932, 3.108, 1.621], [0.006, 7.947, 10.039], [5.272, 2.742, 6.56], [10.373, 11.329, 10.641], [9.003, 9.291, 8.904], [4.565, 0.058, 10.969], [4.814, 7.706, 3.882], [3.178, 1.523, 8.543], [4.329, 10.44, 5.981], [3.292, 8.783, 0.195], [8.978, 11.234, 6.593], [8.513, 4.396, 6.906]]}}, "run_times": ["melt and quench on the learned potential PET-MAD-S 1.6 (with VASP's single points, to correct its pressure), 6 runs (97 to 100 atoms): 8,253 to 9,124 s each on 4 vCPUs (AMD EPYC).", "r²SCAN+rVV10 relaxation in VASP, 6 runs (97 to 100 atoms): 469 to 2,163 s each on 16 vCPUs (AMD EPYC, Intel Xeon).", "r²SCAN response to a field in VASP, 4 runs (98 to 100 atoms): 1,581 to 5,812 s each on 16 vCPUs (AMD EPYC, Intel Xeon).", "r²SCAN+rVV10 force constants in VASP, 4 runs (98 to 100 atoms): 1,235 to 1,887 s each on 16 vCPUs (AMD EPYC).", "r²SCAN+rVV10 elastic constants in VASP, 6 runs (97 to 100 atoms): 2,081 to 6,362 s each on 16 vCPUs (AMD EPYC).", "HSE06 levels in VASP, 4 runs (98 to 100 atoms): 406 to 781 s each on 16 vCPUs (AMD EPYC).", "r²SCAN optical spectrum in VASP, 4 runs (98 to 100 atoms): 1,144 to 1,512 s each on 16 vCPUs (AMD EPYC, Intel Xeon)."]}